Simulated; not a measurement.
{"formula": "Y2Ni2Cu", "space_group": "C2/c", "property": "orbital make-up of the electronic states", "method": {"name": "r²SCAN, with Löwdin's projections of the states", "program": "our DFT code", "known_error": "In our tests on 61 crystals, our DFT code and VASP agreed within 0.05 eV on a centre and 1 point on a share nine times in ten, but another choice of orbitals often changes a share by 10 to 60% of itself, and typically moves a centre by 0.1 eV, or by 0.3 for an early metal's d and 0.7 for a metal's p."}, "notes": ["Our DFT code projects the states on free atoms' orbitals, made orthogonal by Löwdin's method, and our own script averages over energy, so counts and shares are approximate.", "A shell's centre is the mean energy of the middle 80% of its filled states, over all its element's atoms, and its marks are the means around their 10% and 90% points. Its count includes its share of the bonds, so a formally empty shell has one too.", "Energies are from the Fermi level, and states are counted down to −12 eV, or −17 for Y 4d. A shell may have gaps between its marks, so its centre is a mean and needn't be a level. Weight in a distant band can pull a mark far out, and the centre too.", "Densities of states are of both spins, and are converged to about 5%, except beside narrow peaks and in dips. Those at the Fermi level are averaged over about 0.1 eV, so beside a steep edge they take in its tail.", "The rest of the states lies in shells that aren't named, such as most elements' outer s, or in no orbital, as between the atoms. Most metals' empty p shells aren't projected on, so their neighbours' counts and shares take in part of that weight.", "The d shell of Y is wide enough to take in part of the neighbours' states, so its weight in the filled states and at the Fermi level can be too high."], "caution": "The crystal's structure or ground state is in some doubt; see the notes after the results.", "structure": {"cell": {"a": 9.168, "b": 5.268, "c": 7.613, "beta": 104.63}, "sites": [["Y", "8f", 0.1483, 0.1427, 0.1485], ["Ni", "8f", 0.1353, 0.3631, 0.5031], ["Cu", "4e", 0, 0.6482, 0.25]], "relaxed_in": "r²SCAN", "starting_structure": "a calculated one from the Alexandria database"}, "values": {"filled_shells": {"Y 4d": {"electrons_per_atom": 2.2, "centre_eV": -2.28, "lower_mark_eV": -4.2, "upper_mark_eV": -0.3}, "Ni 3d": {"electrons_per_atom": 8.9, "centre_eV": -1.91, "lower_mark_eV": -3.0, "upper_mark_eV": -1.0}, "Cu 3d": {"electrons_per_atom": 9.7, "centre_eV": -3.11, "lower_mark_eV": -3.6, "upper_mark_eV": -1.8}}, "states_at_the_fermi_level_per_eV_per_atom": 0.69, "mean_states_per_eV_per_atom_in_ranges_from_the_fermi_level": {"−1.5 to 0 eV": 1.05, "−0.3 to 0 eV": 0.64, "0 to 0.3 eV": 0.7, "0 to 1.5 eV": 0.83}, "shares_at_the_fermi_level_percent": {"Y 4d": 49, "Ni 3d": 25, "Cu 3d": 3, "the rest": 23}, "states_at_the_fermi_level_per_eV_per_atom_of_its_element": {"Y 4d": 0.85, "Ni 3d": 0.43, "Cu 3d": 0.1}}, "ground_state": {"method": "r²SCAN", "program": "our DFT code", "energy_above_hull_meV_per_atom": 17, "magnetic_order": "none"}, "notes_on_the_results": {"notes": ["Within 1.5 eV of the Fermi level the density of states, per eV and atom and averaged over about 0.1 eV, is highest (2.46) at −1.30 eV. It stays above half of that from −2.68 to −1.07 eV, which reaches beyond those 1.5 eV. Within 1.5 eV of the Fermi level it is lowest (0.54) at −0.75 eV.", "The remaining notes are on the crystal's structure and ground state.", "The crystal lies 17 meV per atom above another structure of this formula, one from Alexandria in space group Immm."]}, "run_times": {"this_property": ["Our DFT code, r²SCAN single point with density of states (10 atoms, 320 k-points, 2,025-point k-mesh for the density of states): 43 s on 16 vCPUs (AMD EPYC)."]}}